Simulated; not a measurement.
{"series": "The intrinsic stacking fault on (1 1 1) in fcc Ag, by normal strain", "what_changes": "the normal strain", "about": "These values are gathered from the members' own records, and the series may have further members that aren't given here. A pair of members is compared in the methods that have both. The methods disagree on it if two put it in opposite orders, each by more than any stated margin, and it's otherwise too close to tell if one is within that margin. Signs are counted likewise. A percentage is null where the mean size is within the margin. Agreement between methods doesn't show that they're right.", "quantities": [{"quantity": "the fault's energy, in mJ/m²", "methods_and_checks": [{"for": ["−3% of normal strain", "+3% of normal strain"], "about": "r²SCAN relaxed a member in the DFT code, with plane waves and PAW, and any other functional is a single point on that structure, scaled to its own volume but for HSE06 and TASK. The strain lies along the normal, with the plane's lattice held. Every functional's energy is at r²SCAN's constant normal stress, and counts the work done against that, which is most of the strain's effect, so their agreement on it says little. Against measured intrinsic faults in eight fcc metals, three of them from compilations, the median error was 7% (11 mJ/m²) in r²SCAN, 9% in PBEsol and 21% in RPBE. Other stackings weren't checked, nor any hcp metal but Co. The effect of strain or of carriers hasn't been checked against measurements."}, {"for": ["none"], "about": "r²SCAN relaxed a member in the DFT code, with plane waves and PAW, and any other functional is a single point on that structure, scaled to its own volume but for HSE06 and TASK. Against measured intrinsic faults in eight fcc metals, three of them from compilations, the median error was 7% (11 mJ/m²) in r²SCAN, 9% in PBEsol and 21% in RPBE. Other stackings weren't checked, nor any hcp metal but Co."}], "members": [{"member": "−3% of normal strain", "r2SCAN": 29.3, "PBEsol": 35.6, "RPBE": 23.9, "LDA": 39.5}, {"member": "none", "r2SCAN": 18.7, "PBEsol": 25.1, "RPBE": 12.7, "LDA": 28.9}, {"member": "+3% of normal strain", "r2SCAN": 11.4, "PBEsol": 17.0, "RPBE": 5.8, "LDA": 20.5}], "agreement": {"margin": 2.0, "all methods": {"on_each_member's_sign": {"agree": 3, "disagree": 0}, "on_each_pair's_order": {"agree": 3, "disagree": 0}}, "PBEsol against r2SCAN": {"on_each_member's_sign": {"agree": 3, "disagree": 0}, "on_each_pair's_order": {"agree": 3, "disagree": 0}, "mean_difference": 6.1, "mean_absolute_difference_as_percent_of_the_mean_size": 30.8, "mean_absolute_difference_in_changes_between_members_as_percent_of_their_mean_size": 4.5}, "RPBE against r2SCAN": {"on_each_member's_sign": {"agree": 3, "disagree": 0}, "on_each_pair's_order": {"agree": 3, "disagree": 0}, "mean_difference": -5.67, "mean_absolute_difference_as_percent_of_the_mean_size": 28.6, "mean_absolute_difference_in_changes_between_members_as_percent_of_their_mean_size": 3.4}, "LDA against r2SCAN": {"on_each_member's_sign": {"agree": 3, "disagree": 0}, "on_each_pair's_order": {"agree": 3, "disagree": 0}, "mean_difference": 9.83, "mean_absolute_difference_as_percent_of_the_mean_size": 49.7, "mean_absolute_difference_in_changes_between_members_as_percent_of_their_mean_size": 6.1}}}]}